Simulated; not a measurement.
{"formula": "NaY(PO4)F", "space_group": "C2/m", "property": "point defect", "of": {"defect": "Na vacancy"}, "method": {"name": "r²SCAN supercell at one k-point, searched from several starting structures in PBEsol, corrected for its size, and set against HSE06's band edges", "program": "VASP 6.6.1, with our DFT code for the band edges and the permittivity, and pydefect 0.10.1 for the correction", "known_error": "This sort of defect wasn't checked systematically, but donors' levels deeper than 0.1 eV were 0.4 eV from measured ones on average, and anion vacancies' 0.6 eV, and localised holes were up to 0.8 eV too deep; formation energies were 0.5 eV off for Schottky and Frenkel pairs, nearly all in halides, and a like calculation of neutral oxygen vacancies was 0.8 eV off."}, "notes": ["Charges from +1 to −1 were calculated, in a supercell of 64 atoms whose images lie 9.5 Å apart. There, at one mean-value k-point, away from Γ, VASP relaxed six defect structures with PBEsol, and then, with r²SCAN, the best at each charge that the defect held. A relaxation stops, often at its first step in the second functional, once it is predicted to gain under 4 meV more in the first or 8 meV in the second, and that gain is counted. One that runs out of steps may have up to 50 meV left. The size correction (after Kumagai and Oba) uses a static permittivity of 8.4 to 12.1 by axis.", "The remaining notes are on the crystal's structure and ground state.", "The gap in r²SCAN is typically 20 to 30% too narrow, by our tests."], "caution": "Some of these results are doubtful; see the notes after them.", "structure": {"cell": {"a": 8.916, "b": 6.936, "c": 6.472, "beta": 105.99}, "sites": [["Na", "4g", 0, 0.205, 0], ["Y", "4i", 0.2172, 0, 0.6175], ["P", "4i", 0.346, 0, 0.2233], ["O", "4i", 0.2411, 0, 0.992], ["O", "4i", 0.4821, 0, 0.7744], ["O", "8j", 0.1938, 0.3243, 0.6544], ["F", "4i", 0.0192, 0, 0.3096]], "relaxed_in": "r²SCAN", "starting_structure": "a calculated one from the Materials Project"}, "values": {"host_band_gap_eV": 7.52, "stable_charges": [0, -1], "further_charges_may_be_stable": true, "transition_levels": [{"charges": "0/-1", "above_valence_band_eV": 1.62, "below_conduction_band_eV": 5.9, "kind": "hole localised at the defect"}], "formation_energy_with_fermi_level_at_valence_band_top_eV": {"0": 1.41, "-1": 3.03}, "formation_energy_with_fermi_level_in_mid_gap_eV": -0.73, "growth_for_these_energies": {"favours_the_defect": "most", "chemical_potentials_from_elements_at_0_K_eV": {"Na": -3.06}, "in_equilibrium_with": ["O₂ gas at 1000 K and 1 bar", "solid NaF from the Materials Project", "solid YPO₄ from the Materials Project", "solid NaYF₄ from the Materials Project", "solid Na₄P₂O₇ from the Materials Project"]}, "opposite_growth": {"chemical_potentials_from_elements_at_0_K_eV": {"Na": -1.04}, "in_equilibrium_with": ["solid NaF from the Materials Project", "solid YPO₄ from the Materials Project", "solid Na₃P₇ (structure by analogy)", "solid YOF from the Materials Project", "solid Na₃Y(PO₄)₂ (structure by analogy)"], "adds_to_formation_energy_eV": 2.02}, "unpaired_electrons": {"0": 1, "-1": 0}, "capture_of_a_carrier": {"charge_before": 0, "captures": "electron", "zero_phonon_line_eV": 5.9, "relaxation_energy_eV": 1.46, "mean_phonon_energy_meV": 78, "huang_rhys_factor": 18.7, "classical_barrier_to_nonradiative_capture_eV": 3.39, "emission_peak_if_radiative_eV": 4.45, "emission_width_at_300_K_eV": 0.83}}, "ground_state": {"method": "r²SCAN", "program": "our DFT code", "energy_above_hull_meV_per_atom": 2, "magnetic_order": "none"}, "notes_on_the_results": {"notes": ["Aligned by the mean electrostatic potential, HSE06's valence-band top lies 0.84 eV below r²SCAN's, and its conduction-band bottom 0.23 eV above r²SCAN's, whose gap is 6.44 eV with the supercell's settings. Unless it is said below, a deep level stays put while those edges move, so its depth changes by that edge's shift.", "At the level (0/−1) the hole is localised on a single O (one with 1 Na, 1 P and 1 Y neighbours). Its energy is taken from the orbital that it empties, in the distorted cell with that orbital filled, since r²SCAN would spread it out, and moves with the valence-band top from r²SCAN to HSE06. It isn't known whether the defect can turn positive, since no starting structure put a second hole into the first one's distortion.", "At a charge of −1, its 2 nearest F (at first 2.42 Å away) move about 0.15 Å outwards, its 4 nearest O (at first 2.49 to 2.59 Å away) move about 0.15 Å outwards, and its nearest Na (at first 2.84 Å away) moves about 0.5 Å inwards. At a charge of 0 the defect has the localised hole. 69% of its orbital is on one O, with 18% on another O nearby. The first O's bond to P, of 1.51 Å, lengthens by 0.07 Å, its bond to Y, of 2.27 Å, lengthens by 0.22 Å, and its bond to Na, of 2.40 Å, lengthens by 0.02 Å.", "These energies put the crystal 2 meV per atom above its competing phases of other formulas, which is within the functional's error, so it is taken as level with them, which narrows the chemical potentials' range or fixes them.", "At a charge of 0 the defect can capture an electron from the conduction-band bottom, which frees 5.90 eV. The atoms then move, by 2.4 amu^½ Å in mass-weighted distance, and give 1.46 eV to phonons, so the emission peaks at 4.45 eV. Of that relaxation, 0.54 eV is the correction for the cell's size, mostly for the ions' polarisation beyond it. The motion and its forces are only those within the cell. By the forces that set off that motion, the phonons' mean energy is 78 meV, and so the Huang–Rhys factor is 19. That makes the band 0.79 eV wide at half its height in the cold, and 0.83 eV at 300 K. The two states' parabolas cross 3.4 eV up, which is the classical barrier to capture without light. Any error in HSE06's gap passes into these energies. Stiff modes rule the phonons' mean energy, so the Huang–Rhys factor is a lower bound. The electron is taken from its band's edge, though by this method it first traps itself in this crystal, by 0.38 eV, which would lower the zero-phonon line by as much. In our tests in GaN, this method's emission peaks were 0.15 to 0.9 eV too low.", "By this method a hole also traps itself in the perfect crystal, by 1.09 eV, so no more than the rest of its depth binds it to the defect.", "F₂ and O₂ are taken as no richer than at 1000 K and 1 bar, and all else is at 0 K. With the Fermi level less than 4.49 eV below the conduction-band bottom its energy is below zero, so it would form until it had pushed the Fermi level back.", "HSE06 often makes so wide a gap too narrow, by a few tenths of an eV or, in the widest, by over 2 eV, so levels may lie further from one edge or both than is given, and one just inside the true gap may be missed. The edges' error also passes into the formation energies of charged states, and of those with a shallow or localised carrier."]}, "run_times": {"this_property": ["Our DFT code, r²SCAN single point (16 atoms, 48 k-points): 9 s on 4 vCPUs (Intel Xeon).", "Our DFT code, HSE06 single point with band energies (16 atoms, 30 k-points, bands at 2 k-points): 37 s on 16 vCPUs (Intel Xeon).", "Our DFT code, r²SCAN single point with band energies (16 atoms, 100 k-points, bands at 4 k-points): 13 s on 4 vCPUs (Intel Xeon).", "Our DFT code, r²SCAN DFPT Γ-point phonons, permittivity and Born charges with their ground state (16 atoms, 48 k-points, further k-points of its own for the field's response): 28 s on 16 vCPUs (AMD EPYC).", "pydefect, finite-size charge corrections, 14 runs: 2 to 3 s each on 4 vCPUs (Intel Xeon), summing to 34 s.", "Its runs, timed or not, include those on the perfect crystal, and any on an element, but not those behind its hull of competing phases."]}}